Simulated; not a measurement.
{"material": "amorphous SiO₂/largely crystalline HfO₂ with an oxide layer of 75% Ga and 25% Ge", "family": "dipole layers between amorphous silica and largely crystalline hafnia", "design": {"dopant": "Ge", "codopant": "Ga", "share": 75}, "added_cations_1e14_per_cm2": {"Ga": 5.44, "Ge": 1.81}, "method": "Learned potentials made this structure. NEP89 quenched the two films, and PET-MAD relaxed them, and then, with every mass set to 25 u, melted the middle of the stack at 5000 K, held it at 3200 K for 4.5 ps, cooled it to 1400 K in 9 ps and then to 100 K, and relaxed it. r²SCAN at 500 eV (PAW, Γ point, dipole correction) then relaxed it for up to 12 steps, towards 0.12 eV/Å. Atoms tagged 0 stayed where the potentials put them, and those tagged 2 moved as one body. The undoped stacks' and crystalline oxides' values were calculated beforehand in the DFT code, with the same PAW files. A threshold shift is the vacuum step of a blank, which is the same stack with a layer of HfO₂, less this stack's.", "check_against_measurements": "This method missed its check: for six elements, differences between mean shifts were 0.32 V off, where 0.25 was allowed and predicting no change gives 0.44. That supports a large change's direction, and not its size. The other quantities are unchecked. No measured shift was compared for Ga. No measured shift was compared for Ge.", "limits": "There is no silicon channel, gate metal or fixed charge, and the layer was put at the interface by hand. The potentials have no explicit long-range electrostatics. PET-MAD's energies favour large dipoles more than r²SCAN's do, so it probably exaggerates differences between layers. The slab's free faces can set its gap. The melt's height is fixed by an assumed volume for each oxide, which the added thickness mostly repeats.", "note": "This is one small glass. Its step scatters from glass to glass by 0.6 to 1.2 V, depending on the layer, so only the mean of many is a prediction. A state's shares are as the DFT code divides it among the atoms, and another division would give other shares.", "zero_of_the_shifts": "The blank only adds HfO₂ to HfO₂, which should shift nothing, yet its vacuum step lies 0.26 ± 0.05 V from that of the stack with no layer, for an unknown cause. So the zero of these shifts is unsure by about that much, and those from the blank were mostly more negative than the measured ones.", "threshold_shift_of_all_cells_V": {"mean": 0.175, "standard_error": 0.072, "cells": 128, "mean_from_the_stack_with_no_layer": 0.44}, "r2SCAN": {"vacuum_step_hafnia_less_silica_eV": -1.522, "slab_gap_eV": 4.127, "highest_filled_state_shares": {"Si": 0.0, "O": 0.95, "Hf": 0.03, "Ga": 0.02, "Ge": 0.0}, "lowest_empty_state_shares": {"Si": 0.01, "O": 0.41, "Hf": 0.56, "Ga": 0.01, "Ge": 0.01}, "threshold_shift_V": -0.56, "largest_force_left_eV_per_angstrom": 0.07, "dopants": {"Ga": {"effective_coordination_number": 3.93, "oxygen_bond_angstrom": 1.866, "share_of_its_oxygens_on_Si": 0.42, "share_of_its_oxygens_on_Hf": 0.67}, "Ge": {"effective_coordination_number": 3.96, "oxygen_bond_angstrom": 1.76, "share_of_its_oxygens_on_Si": 0.38, "share_of_its_oxygens_on_Hf": 0.5}}, "Si_O_Si_bridges": 39, "oxygens_on_one_Si": 18, "O_O_bonds": 0}, "structure_from_the_learned_potentials": {"cell_angstrom": [10.5, 10.5, 29.0], "elements": "Si Si Si O O Si O Si O O O O O Si O Si O Si O O O Si O O Si O O O O O Si Si Si O Si Si O Si O O O O Si O Si O O O O O Si Si O O O Si Si O O O Si O O Si O O O O O O O O Hf O O O Hf O O O O O O O O O O O Hf Hf O O O O Hf O Hf Hf Hf Hf Hf O O O O Hf O Hf O Hf Hf O O O O Hf O O Hf O Hf Hf Hf O O Hf Hf O Hf Hf O O O O Hf O O O O O O O O O Ga O O O Ga Ga O Ga O O O O Ga O O O Ge Ge O Ga O", "tags": "100000100111101010100010000011111100110000011010001111111110111101101000122212212212222111111221112121211212122211211122211221112212212111221221111111111111111111111", "positions_angstrom": [[3.095, 5.391, 11.653], [4.351, 6.326, 9.0], [2.448, 8.462, 8.151], [2.838, 4.144, 6.311], [7.627, 9.33, 5.454], [5.653, 1.527, 7.901], [5.024, 0.863, 9.208], [7.677, 0.293, 6.148], [6.146, 0.677, 6.581], [7.971, 2.244, 13.234], [7.207, 3.048, 16.589], [4.121, 6.158, 10.63], [7.266, 4.28, 19.513], [7.079, 5.138, 6.254], [7.165, 6.785, 12.224], [1.261, 4.443, 6.561], [0.07, 3.254, 10.357], [0.442, 7.311, 6.502], [3.659, 10.497, 11.17], [1.574, 8.473, 6.768], [0.241, 3.421, 5.76], [9.214, 2.897, 6.076], [9.653, 7.128, 12.278], [8.537, 1.519, 5.417], [8.112, 7.9, 6.084], [5.745, 7.101, 8.842], [7.882, 7.853, 7.704], [10.353, 6.924, 7.953], [7.272, 4.724, 14.215], [9.698, 3.777, 14.5], [0.038, 7.529, 9.46], [9.367, 10.204, 10.813], [8.542, 6.18, 11.595], [0.235, 6.049, 10.211], [7.291, 6.694, 8.694], [4.309, 4.074, 6.99], [5.124, 6.564, 13.987], [3.376, 4.662, 14.592], [3.362, 9.729, 8.499], [4.557, 2.524, 7.302], [8.149, 4.062, 5.692], [8.451, 0.153, 7.566], [8.473, 1.536, 8.434], [9.556, 8.735, 10.072], [3.526, 0.42, 9.603], [7.405, 5.312, 7.845], [1.466, 8.305, 9.448], [3.285, 7.091, 8.066], [7.002, 2.208, 8.504], [9.685, 7.836, 5.649], [8.366, 2.14, 17.39], [5.819, 3.885, 16.693], [8.183, 6.428, 10.015], [0.339, 0.168, 11.395], [5.862, 0.869, 12.552], [7.409, 0.698, 13.111], [4.588, 10.396, 12.494], [9.02, 0.951, 9.838], [1.975, 1.714, 12.496], [4.376, 4.826, 8.424], [8.439, 3.793, 13.498], [5.83, 8.252, 17.26], [5.009, 8.824, 12.511], [0.819, 4.555, 9.786], [0.984, 4.418, 8.181], [2.322, 1.462, 9.482], [2.219, 4.474, 10.662], [9.368, 2.627, 7.674], [7.286, 10.335, 14.478], [7.318, 6.586, 5.519], [1.026, 5.926, 5.923], [5.529, 4.662, 6.064], [1.546, 9.534, 19.498], [3.747, 6.389, 21.76], [6.234, 1.143, 23.519], [3.747, 9.889, 21.762], [3.434, 1.467, 18.218], [6.276, 6.39, 21.563], [1.029, 6.385, 21.584], [4.768, 4.886, 19.907], [6.233, 4.641, 23.517], [3.434, 1.136, 23.58], [0.57, 6.546, 14.829], [8.674, 8.137, 23.583], [0.988, 4.636, 23.54], [6.234, 8.146, 23.513], [9.003, 2.882, 21.768], [2.203, 0.936, 16.637], [8.95, 10.086, 19.459], [5.047, 6.832, 16.129], [9.439, 8.825, 16.096], [10.402, 4.646, 19.913], [2.336, 6.64, 12.402], [6.276, 9.896, 21.559], [2.286, 6.387, 23.163], [1.643, 8.877, 13.097], [10.21, 6.419, 18.996], [1.772, 7.066, 16.575], [10.121, 1.134, 22.063], [7.581, 9.274, 16.143], [7.527, 9.888, 23.147], [3.368, 9.703, 18.782], [1.03, 9.888, 21.582], [4.78, 0.331, 17.022], [3.496, 6.184, 17.474], [2.285, 2.885, 23.163], [6.075, 5.402, 17.3], [10.118, 4.634, 22.065], [9.912, 1.226, 20.062], [7.526, 6.387, 23.15], [2.285, 9.887, 23.164], [9.003, 9.885, 21.766], [10.033, 8.382, 20.007], [5.058, 1.226, 19.727], [6.278, 2.886, 21.56], [0.574, 2.798, 19.339], [7.468, 9.632, 18.289], [1.699, 8.989, 16.06], [7.526, 2.884, 23.149], [3.434, 8.137, 23.579], [4.865, 4.639, 22.044], [3.602, 8.007, 13.556], [6.541, 6.072, 19.384], [1.031, 2.881, 21.581], [3.749, 2.888, 21.764], [0.182, 10.404, 16.192], [5.41, 9.563, 18.767], [4.085, 8.513, 15.452], [4.864, 8.14, 22.041], [4.866, 1.139, 22.043], [4.783, 4.233, 15.423], [0.99, 8.138, 23.54], [8.672, 4.634, 23.581], [7.098, 7.372, 15.292], [10.119, 8.137, 22.065], [3.113, 6.268, 15.032], [2.361, 3.394, 18.54], [5.324, 7.95, 19.888], [0.99, 1.138, 23.54], [8.676, 1.133, 23.582], [3.528, 10.406, 13.821], [9.004, 6.386, 21.771], [3.433, 4.638, 23.578], [0.364, 5.638, 17.156], [3.415, 10.216, 15.845], [8.287, 10.305, 12.026], [8.314, 6.743, 18.775], [8.71, 4.625, 12.086], [0.677, 7.245, 13.15], [1.219, 1.939, 10.843], [4.834, 3.17, 17.797], [6.403, 2.676, 19.65], [0.263, 0.432, 14.314], [8.737, 0.797, 16.543], [1.377, 7.632, 18.52], [3.606, 4.523, 12.961], [3.653, 4.672, 18.524], [7.667, 1.622, 18.784], [2.064, 3.953, 15.186], [1.905, 1.113, 19.492], [1.326, 0.174, 12.991], [6.847, 6.393, 13.852], [9.815, 2.817, 17.74], [0.393, 4.739, 15.404], [0.072, 10.111, 18.269]]}, "structure_after_r2SCAN": {"cell_angstrom": [10.5, 10.5, 29.0], "elements": "Si Si Si O O Si O Si O O O O O Si O Si O Si O O O Si O O Si O O O O O Si Si Si O Si Si O Si O O O O Si O Si O O O O O Si Si O O O Si Si O O O Si O O Si O O O O O O O O Hf O O O Hf O O O O O O O O O O O Hf Hf O O O O Hf O Hf Hf Hf Hf Hf O O O O Hf O Hf O Hf Hf O O O O Hf O O Hf O Hf Hf Hf O O Hf Hf O Hf Hf O O O O Hf O O O O O O O O O Ga O O O Ga Ga O Ga O O O O Ga O O O Ge Ge O Ga O", "tags": "100000100111101010100010000011111100110000011010001111111110111101101000122212212212222111111221112121211212122211211122211221112212212111221221111111111111111111111", "positions_angstrom": [[3.02, 5.377, 11.585], [4.351, 6.326, 9.0], [2.448, 8.462, 8.151], [2.838, 4.144, 6.311], [7.627, 9.33, 5.454], [5.653, 1.527, 7.901], [4.994, 0.89, 9.208], [7.677, 0.293, 6.148], [6.146, 0.677, 6.581], [7.852, 2.236, 13.139], [6.979, 3.046, 16.441], [4.082, 6.164, 10.621], [6.988, 4.307, 19.379], [7.079, 5.138, 6.254], [7.041, 6.774, 12.132], [1.261, 4.443, 6.561], [-0.006, 3.282, 10.34], [0.442, 7.311, 6.502], [3.538, 10.532, 11.115], [1.574, 8.473, 6.768], [0.241, 3.421, 5.76], [9.214, 2.897, 6.076], [9.526, 7.166, 12.251], [8.537, 1.519, 5.417], [8.112, 7.9, 6.084], [5.745, 7.101, 8.842], [7.882, 7.853, 7.704], [10.353, 6.924, 7.953], [7.062, 4.695, 14.086], [9.486, 3.776, 14.489], [0.033, 7.532, 9.454], [9.334, 10.195, 10.778], [8.453, 6.187, 11.573], [0.227, 6.063, 10.214], [7.291, 6.694, 8.694], [4.309, 4.074, 6.99], [4.96, 6.563, 13.854], [3.18, 4.648, 14.495], [3.362, 9.729, 8.499], [4.557, 2.524, 7.302], [8.149, 4.062, 5.692], [8.451, 0.153, 7.566], [8.473, 1.536, 8.434], [9.53, 8.734, 10.033], [3.476, 0.46, 9.551], [7.405, 5.312, 7.845], [1.461, 8.305, 9.444], [3.285, 7.091, 8.066], [7.002, 2.208, 8.504], [9.685, 7.836, 5.649], [8.13, 2.149, 17.243], [5.598, 3.881, 16.564], [8.191, 6.422, 9.988], [0.317, 0.151, 11.321], [5.761, 0.882, 12.425], [7.298, 0.694, 12.999], [4.48, 10.419, 12.422], [9.017, 0.967, 9.83], [1.872, 1.77, 12.428], [4.376, 4.826, 8.424], [8.281, 3.786, 13.429], [5.609, 8.247, 17.141], [4.898, 8.852, 12.441], [0.771, 4.564, 9.768], [0.984, 4.418, 8.181], [2.261, 1.486, 9.394], [2.194, 4.446, 10.581], [9.368, 2.627, 7.674], [7.114, 10.326, 14.352], [7.318, 6.586, 5.519], [1.026, 5.926, 5.923], [5.529, 4.662, 6.064], [1.311, 9.558, 19.353], [3.445, 6.414, 21.591], [5.932, 1.168, 23.35], [3.445, 9.913, 21.592], [3.186, 1.491, 18.071], [5.975, 6.414, 21.393], [0.728, 6.41, 21.414], [4.498, 4.909, 19.758], [5.932, 4.665, 23.347], [3.133, 1.16, 23.411], [0.414, 6.546, 14.73], [8.372, 8.162, 23.413], [0.687, 4.66, 23.37], [5.932, 8.17, 23.343], [8.702, 2.907, 21.599], [1.991, 0.967, 16.484], [8.718, 10.126, 19.277], [4.855, 6.838, 16.0], [9.242, 8.842, 15.947], [10.126, 4.661, 19.751], [2.214, 6.619, 12.299], [5.974, 9.921, 21.389], [1.984, 6.411, 22.994], [1.548, 8.876, 13.011], [9.974, 6.448, 18.858], [1.581, 7.107, 16.45], [9.82, 1.159, 21.893], [7.385, 9.266, 16.012], [7.225, 9.912, 22.978], [3.122, 9.737, 18.616], [0.729, 9.912, 21.413], [4.566, 0.341, 16.889], [3.29, 6.213, 17.352], [1.984, 2.91, 22.993], [5.861, 5.397, 17.155], [9.817, 4.659, 21.896], [9.654, 1.265, 19.896], [7.225, 6.412, 22.98], [1.984, 9.911, 22.994], [8.701, 9.91, 21.597], [9.759, 8.409, 19.838], [4.802, 1.243, 19.579], [5.977, 2.91, 21.391], [0.322, 2.826, 19.186], [7.23, 9.651, 18.14], [1.483, 9.028, 15.952], [7.225, 2.908, 22.98], [3.132, 8.161, 23.41], [4.563, 4.664, 21.874], [3.467, 7.997, 13.422], [6.28, 6.101, 19.228], [0.729, 2.905, 21.411], [3.448, 2.912, 21.595], [-0.029, 10.439, 16.044], [5.168, 9.584, 18.617], [3.843, 8.497, 15.34], [4.562, 8.165, 21.872], [4.564, 1.163, 21.873], [4.577, 4.197, 15.301], [0.688, 8.162, 23.371], [8.371, 4.658, 23.411], [6.919, 7.358, 15.184], [9.818, 8.161, 21.896], [2.945, 6.254, 14.911], [2.115, 3.413, 18.381], [5.038, 7.965, 19.726], [0.688, 1.163, 23.37], [8.374, 1.158, 23.412], [3.39, 10.452, 13.722], [8.702, 6.411, 21.601], [3.131, 4.663, 23.408], [0.17, 5.665, 17.054], [3.207, 10.216, 15.728], [8.221, 10.296, 11.961], [8.069, 6.737, 18.63], [8.629, 4.635, 12.051], [0.577, 7.253, 13.062], [1.15, 1.948, 10.758], [4.612, 3.181, 17.678], [6.142, 2.698, 19.487], [0.116, 0.424, 14.16], [8.509, 0.8, 16.413], [1.145, 7.662, 18.391], [3.48, 4.496, 12.887], [3.407, 4.687, 18.364], [7.422, 1.642, 18.64], [1.858, 3.959, 15.079], [1.65, 1.139, 19.334], [1.278, 0.199, 12.913], [6.68, 6.375, 13.746], [9.581, 2.828, 17.576], [0.202, 4.753, 15.335], [-0.148, 10.14, 18.114]]}, "run_times": ["melt and quench of 2 cells with the learned potential PET-MAD, 64 runs (165 atoms): 2,608 to 5,691 s each on 4 vCPUs (AMD EPYC, Intel Xeon).", "r²SCAN relaxation, 128 runs (165 atoms): 103 to 816 s each on 16 vCPUs (AMD EPYC, Intel Xeon).", "HSE06 single point, 4 runs (165 atoms): 396 to 759 s each on 16 vCPUs (AMD EPYC)."]}